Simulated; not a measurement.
{"formula": "MgWO4", "space_group": "P2/c", "property": "the band gap in LAK, TASK, mTASK or HLE17, semilocal stand-ins for a hybrid", "method": {"name": "a meta-GGA made for gaps, starting from the crystal as relaxed in r²SCAN", "program": "VASP 6.6.1", "settings": {"functional": "TASK"}, "run_in": "TASK", "in_general": "Each meta-GGA is self-consistent on the ground state's structure and magnetic order, without spin–orbit coupling. In our tests against measured gaps, mean errors for s–p semiconductors and wide-gap insulators were: TASK +0.1 and −0.5 eV, mTASK +0.4 and +0.5, LAK −0.2 and −2.4, HLE17 −0.3 and −1.7, and r²SCAN −0.6 and −2.5. All were low for oxides with empty d shells, and TASK averaged −0.7 in oxides and fluorides. VASP gives the levels, and our own scripts find the band edges. Any check in GPAW calls Libxc through a wrapper of our own for LAK and HLE17, and makes some of its PAW files afresh."}, "values": {"band_gap_in_TASK_in_eV": 4.28, "excess_of_the_least_direct_gap_over_the_band_gap_in_TASK_in_eV": 0.07}, "structure": {"cell": {"a": 4.685, "b": 5.687, "c": 4.923, "beta": 90.5}, "sites": [["Mg", "2e", 0, 0.1712, 0.25], ["W", "2f", 0.5, 0.6827, 0.25], ["O", "4g", 0.243, 0.1229, 0.5995], ["O", "4g", 0.284, 0.3925, 0.0634]], "relaxed_in": "r²SCAN", "starting_structure": "a measured one from the Crystallography Open Database"}, "notes_on_the_results": {"notes": ["Band gap in TASK, by VASP, on the structure that r²SCAN gave: 4.28 eV, indirect, from a point near k = (0.26, 0, −0.28) to the zone-boundary point k = (0, 0.5, 0). The least direct gap is 4.35 eV, at the zone-boundary point k = (0, 0.5, 0). Here k is in the reciprocal axes of the conventional cell.", "Band gap in r²SCAN itself, by our DFT code in the ground state: 3.80 eV, indirect, from the zone-boundary point k = (0.5, 0, 0) to the zone-boundary point k = (0, 0.5, 0)."]}, "run_times": {"this_calculation": ["VASP, TASK ground state and band-edge search (12 atoms, 72 k-points): 3.4 min on 16 vCPUs (AMD EPYC)."]}}